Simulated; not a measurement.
{"formula": "Zr5C3N2", "space_group": "R-3m", "property": "orbital make-up of the electronic states", "method": {"name": "r²SCAN, with Löwdin's projections of the states", "program": "our DFT code", "known_error": "In our tests on 61 crystals, our DFT code and VASP agreed within 0.05 eV on a centre and 1 point on a share nine times in ten, but another choice of orbitals often changes a share by 10 to 60% of itself, and typically moves a centre by 0.1 eV, or by 0.3 for an early metal's d and 0.7 for a metal's p."}, "notes": ["Our DFT code projects the states on free atoms' orbitals, made orthogonal by Löwdin's method, and our own script averages over energy, so counts and shares are approximate.", "A shell's centre is the mean energy of the middle 80% of its filled states, over all its element's atoms, and its marks are the means around their 10% and 90% points. Its count includes its share of the bonds, so a formally empty shell has one too.", "What a shell has below the lowest energy that is counted, as in the 2s bands of N, O and F, is left out, so its count can be short.", "Energies are from the Fermi level, and states are counted down to −12 eV. A shell may have gaps between its marks, so its centre is a mean and needn't be a level. Weight in a distant band can pull a mark far out, and the centre too.", "Densities of states are of both spins, and are converged to about 5%, except beside narrow peaks and in dips. Those at the Fermi level are averaged over about 0.1 eV, so beside a steep edge they take in its tail.", "The rest of the states lies in shells that aren't named, such as most elements' outer s, or in no orbital, as between the atoms. Most metals' empty p shells aren't projected on, so their neighbours' counts and shares take in part of that weight."], "values": {"filled_shells": {"Zr 4d": {"electrons_per_atom": 2.6, "centre_eV": -3.82, "lower_mark_eV": -8.3, "upper_mark_eV": -1.5}, "C 2p": {"electrons_per_atom": 3.3, "centre_eV": -3.21, "lower_mark_eV": -4.9, "upper_mark_eV": -1.8}, "N 2p": {"electrons_per_atom": 4.2, "centre_eV": -4.64, "lower_mark_eV": -5.8, "upper_mark_eV": -2.6}}, "states_at_the_fermi_level_per_eV_per_atom": 0.21, "mean_states_per_eV_per_atom_in_ranges_from_the_fermi_level": {"−1.5 to 0 eV": 0.15, "−0.3 to 0 eV": 0.2, "0 to 0.3 eV": 0.21, "0 to 1.5 eV": 0.3}, "shares_at_the_fermi_level_percent": {"Zr 4d": 71, "C 2p": 15, "N 2p": 11, "the rest": 3}, "states_at_the_fermi_level_per_eV_per_atom_of_its_element": {"Zr 4d": 0.29, "C 2p": 0.1, "N 2p": 0.11}}, "structure": {"cell": {"a": 3.296, "c": 40.453}, "sites": [["Zr", "3a", 0, 0, 0], ["Zr", "6c", 0, 0, 0.1994], ["Zr", "6c", 0, 0, 0.3995], ["C", "3b", 0, 0, 0.5], ["C", "6c", 0, 0, 0.2988], ["N", "6c", 0, 0, 0.1002]], "relaxed_in": "r²SCAN", "starting_structure": "a calculated one, made by putting other elements into a structure from the Materials Project or the Crystallography Open Database and relaxing it with the learned potential PET-OMat"}, "ground_state": {"method": "r²SCAN", "program": "our DFT code", "energy_above_hull_meV_per_atom": 8, "magnetic_order": "none"}, "notes_on_the_results": {"notes": ["Within 1.5 eV of the Fermi level the density of states, per eV and atom and averaged over about 0.1 eV, is highest (0.38) at +1.30 eV. Within 1.5 eV of the Fermi level it is lowest (0.10) at the lower end of that range."]}, "run_times": {"this_property": ["Our DFT code, r²SCAN single point with density of states (10 atoms, 12×12×12 k-mesh, 23×23×23 k-mesh for the density of states): 37 s on 16 vCPUs (AMD EPYC)."]}}